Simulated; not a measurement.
{"formula": "TaO(PO4)", "space_group": "Pnma", "property": "point defect", "of": {"defect": "O vacancy", "site": ["O", "4a", 0, 0, 0]}, "method": {"name": "r²SCAN supercell at one k-point, searched from several starting structures in PBEsol, corrected for its size, and set against HSE06's band edges", "program": "VASP 6.6.1, with our DFT code for the band edges and the permittivity, and pydefect 0.10.1 for the correction", "known_error": "Seven anion vacancies' levels were 0.6 eV from measured ones on average; formation energies were 0.5 eV off for Schottky and Frenkel pairs, nearly all in halides, and a like calculation of neutral oxygen vacancies was 0.8 eV off."}, "notes": ["The remaining notes are on the crystal's structure and ground state.", "In a wide-gap oxide of Ti, V, Nb, Ta, Mo or W, the gap in r²SCAN is typically 0 to 15% below the measured edge of absorption, by our tests."], "caution": "Some of these results are doubtful; see the notes after them.", "structure": {"cell": {"a": 11.329, "b": 5.366, "c": 6.721}, "sites": [["Ta", "4c", 0.0625, 0.25, 0.1684], ["P", "4c", 0.346, 0.25, 0.9724], ["O", "4a", 0, 0, 0], ["O", "4c", 0.215, 0.25, 0.0295], ["O", "4c", 0.4186, 0.25, 0.1647], ["O", "8d", 0.1278, 0.5155, 0.3533]], "relaxed_in": "r²SCAN", "starting_structure": "a calculated one from the Materials Project"}, "values": {"host_band_gap_eV": 4.56, "stable_charges": [2, 1, 0], "further_charges_may_be_stable": true, "transition_levels": [{"charges": "+2/+1", "above_valence_band_eV": 3.54, "below_conduction_band_eV": 1.02, "kind": "electron localised at the defect"}, {"charges": "+1/0", "above_valence_band_eV": null, "below_conduction_band_eV": null}], "formation_energy_with_fermi_level_at_valence_band_top_eV": {"+2": -4.49, "+1": -0.94, "0": 3.13}, "formation_energy_with_fermi_level_in_mid_gap_eV": 0.08, "growth_for_these_energies": {"favours_the_defect": "most", "chemical_potentials_from_elements_at_0_K_eV": {"O": -3.5}, "in_equilibrium_with": ["solid Ta₉O₂₁(PO₄) from the Materials Project", "solid TaP₂ (structure by analogy)"]}, "opposite_growth": {"chemical_potentials_from_elements_at_0_K_eV": {"O": -1.1}, "in_equilibrium_with": ["O₂ gas at 1000 K and 1 bar"], "adds_to_formation_energy_eV": 2.4}, "unpaired_electrons": {"+2": 0, "+1": 1, "0": 0}, "capture_of_a_carrier": {"charge_before": 1, "captures": "hole", "zero_phonon_line_eV": 3.54, "relaxation_energy_eV": 1.2, "mean_phonon_energy_meV": 102, "huang_rhys_factor": null, "classical_barrier_to_nonradiative_capture_eV": 1.15, "emission_peak_if_radiative_eV": 2.35, "emission_width_at_300_K_eV": 0.84}}, "ground_state": {"method": "r²SCAN", "program": "our DFT code", "energy_above_hull_meV_per_atom": 0, "magnetic_order": "none"}, "notes_on_the_results": {"notes": ["By its imaginary polar vibration the perfect crystal would distort at 0 K, and these numbers are for the undistorted form.", "Charges from +2 to 0 were calculated, in a supercell of 112 atoms whose images lie 12.7 Å apart. There, at one mean-value k-point, away from Γ, VASP relaxed eight defect structures with PBEsol, and then, with r²SCAN, the best at each charge that the defect held. A relaxation stops, often at its first step in the second functional, once it is predicted to gain under 4 meV more in the first or 8 meV in the second, and that gain is counted. One that runs out of steps may have up to 50 meV left. The size correction (after Kumagai and Oba) uses a static permittivity taken as 11 to 22 by axis. In our DFT code's perturbation theory with r²SCAN a polar vibration is imaginary, at 27i cm⁻¹, so the crystal has no static permittivity of its own, and that vibration is taken as real and very soft. Of three sites it is on the one that is lowest at a charge of +2, by 1.25 and 1.46 eV in PBEsol. Its other charges were started only there, and on another site its levels may differ. Of the eight sites that O has, only three were calculated.", "Aligned by the mean electrostatic potential, HSE06's valence-band top lies 0.76 eV below r²SCAN's, and its conduction-band bottom 0.27 eV above r²SCAN's, whose gap is 3.53 eV with the supercell's settings. These values leave out spin–orbit coupling, which narrows the ground state's gap by 0.06 eV. Unless it is said below, a deep level stays put while those edges move, so its depth changes by that edge's shift.", "At the level (+2/+1) the electron is localised on a single Ta (one with 5 O neighbours). Its energy is taken from the orbital that it fills, in the distorted cell with that orbital empty, since r²SCAN would spread it out, and moves with the conduction-band bottom from r²SCAN to HSE06. The level (+1/0) isn't settled, since if the localised electron comes out too deep, it comes out too near the conduction band. The crossing (+2/0) doesn't depend on that, and lies 3.81 eV above the valence-band top.", "At a charge of +2, its 2 nearest Ta (at first 1.89 Å away) move about 0.35 Å outwards. At a charge of 0, its 2 nearest Ta (at first 1.89 Å away) move about 0.25 Å inwards. At a charge of +1 the defect has the localised electron. 77% of its orbital is on one Ta. The Ta's 5 bonds to O, of 1.83 to 2.00 Å, lengthen by between 0.00 and 0.11 Å.", "At a charge of +1 the defect can capture a hole from the valence-band top, which frees 3.54 eV. The atoms then move, by 3.1 amu^½ Å in mass-weighted distance, and give 1.20 eV to phonons, so the emission peaks at 2.35 eV. Of that relaxation, 0.38 eV is the correction for the cell's size, mostly for the ions' polarisation beyond it. The motion and its forces are only those within the cell. By the forces that set off that motion, the phonons' mean energy is 102 meV, and so the Huang–Rhys factor is 12. That makes the band 0.82 eV wide at half its height in the cold, and 0.84 eV at 300 K. The two states' parabolas cross 1.1 eV up, which is the classical barrier to capture without light. Any error in HSE06's gap passes into these energies. Stiff modes rule the phonons' mean energy, and far softer ones the atoms' motion, so that Huang–Rhys factor can't be trusted. In our tests in GaN, this method's emission peaks were 0.15 to 0.9 eV too low.", "No run was made at a negative charge, since the search stops where PBEsol shows no level of the defect's own for more electrons, so such a state isn't ruled out.", "Whether the perfect crystal traps an electron as deeply isn't known.", "These numbers aren't settled, and are only for information. Counted from the valence-band top, the runs put the level (+1/0) at 4.07 eV.", "O₂ is taken as no richer than at 1000 K and 1 bar, and all else is at 0 K. With the Fermi level less than 2.24 eV above the valence-band top its energy is below zero, so it would form until it had pushed the Fermi level back.", "The charge +1 is stable by only 0.26 eV, which is within this method's error, so it may not be stable at all. In such a compound of Ta, HSE06's gap may be too wide as well as too narrow, and the levels' depths err with it. The edges' error also passes into the formation energies of charged states, and of those with a shallow or localised carrier.", "The remaining notes are on the crystal's structure and ground state.", "The crystal's relaxation began in space group P2_1/m with 28 atoms in the primitive cell, and ended within 0.03 Å of the higher symmetry of space group Pnma."]}, "run_times": {"this_property": ["Our DFT code, r²SCAN single point (28 atoms, 24 k-points): 14 s on 4 vCPUs (AMD EPYC).", "Our DFT code, r²SCAN single point (28 atoms, 96 k-points): 12 s on 16 vCPUs (AMD EPYC).", "Our DFT code, HSE06 single point with band energies (28 atoms, 18 k-points, bands at 3 k-points): 1.9 min on 16 vCPUs (AMD EPYC).", "Our DFT code, r²SCAN single point with band energies (28 atoms, 64 k-points, bands at 4 k-points): 12 s on 16 vCPUs (AMD EPYC).", "Our DFT code, r²SCAN DFPT Γ-point phonons, permittivity and Born charges with their ground state (28 atoms, 24 k-points, 192-point k-mesh for the field's response in a reduced basis): 13 min on 16 vCPUs (AMD EPYC).", "pydefect, finite-size charge corrections, 11 runs: 2 to 4 s each on 4 vCPUs, summing to 26 s.", "Its runs, timed or not, include those on the perfect crystal, and any on an element, but not those behind its hull of competing phases."]}}